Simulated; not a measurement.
{"formula": "SrCu2Sb2", "space_group": "P4/nmm", "property": "core-level shift in X-ray photoemission", "of": {"line": "Sr 3d", "reference": "strontium, in space group 225"}, "method": {"name": "r²SCAN without spin–orbit coupling, with a core electron lifted to the Fermi level on one atom in a supercell of 40 atoms, and the valence electrons relaxed (ΔSCF). Our own script subtracts the reference crystal's result", "program": "VASP 6.6.1", "known_error": "In our tests on 43 lines of metals it missed the measured shifts by 0.3 eV on average, and Pd's and Pt's in intermetallics were about 0.6 too high."}, "notes": ["A positive shift is a higher binding energy than the reference's. The initial-state part is from the level's depth in the ground state, and the screening part is positive where the hole is screened less well than in the reference. Satellites, vibrations and surfaces are left out.", "The level's depth is from the crystal's own cell, and the screening part from two runs of the supercell with the same settings, with the hole and without. There the hole's atom is a species of its own, and the others may have softer PAW files.", "The reference was calculated at its measured structure."], "caution": "The crystal's structure or ground state is in some doubt; see the notes after the results.", "structure": {"origin_choice": 2, "cell": {"a": 4.557, "c": 10.802}, "sites": [["Sr", "2c", 0.25, 0.25, 0.2372], ["Cu", "2a", 0.75, 0.25, 0], ["Cu", "2c", 0.25, 0.25, 0.6328], ["Sb", "2b", 0.75, 0.25, 0.5], ["Sb", "2c", 0.25, 0.25, 0.8707]], "relaxed_in": "r²SCAN", "starting_structure": "a calculated one from the Materials Project"}, "values": {"binding_energy_from_the_fermi_level_eV": 133.62, "binding_energy_shift_eV": -0.58, "initial_state_part_eV": -0.94, "screening_part_eV": 0.36, "counted_from": "the Fermi level", "reference_counted_from": "the Fermi level"}, "ground_state": {"method": "r²SCAN", "program": "our DFT code", "energy_above_hull_meV_per_atom": 0, "magnetic_order": "none"}, "notes_on_the_results": {"notes": ["The remaining notes are on the crystal's structure and ground state.", "Learned potentials relaxed some other structures of this formula and put them higher, and DFT didn't calculate them, so one may still be lower."]}, "run_times": {"this_property": ["VASP, r²SCAN ground state with its core levels, 2 runs: 19 s (1 atom, 16×16×16 k-mesh) and 2.2 min (10 atoms, 384 k-points) on 16 vCPUs.", "VASP, r²SCAN ΔSCF core-level binding energy from a ground state and a core-hole run, 2 runs: 9.1 min (40 atoms, 36 k-points) and 13 min (27 atoms, 16 k-points) on 16 vCPUs.", "Together these used 6.5 vCPU-hours.", "Its runs, timed or not, include those on its reference."]}}